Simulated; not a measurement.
{"formula": "CeZnSbN", "space_group": "P4/nmm", "property": "orbital make-up of the electronic states", "method": {"name": "r²SCAN, with Löwdin's projections of the states", "program": "our DFT code", "known_error": "In our tests on 61 crystals, our DFT code and VASP agreed within 0.05 eV on a centre and 1 point on a share nine times in ten, but another choice of orbitals often changes a share by 10 to 60% of itself, and typically moves a centre by 0.1 eV, or by 0.3 for an early metal's d and 0.7 for a metal's p."}, "notes": ["Our DFT code projects the states on free atoms' orbitals, made orthogonal by Löwdin's method, and our own script averages over energy, so counts and shares are approximate.", "A shell's centre is the mean energy of the middle 80% of its filled states, over all its element's atoms, and its marks are the means around their 10% and 90% points. Its count includes its share of the bonds, so a formally empty shell has one too.", "What a shell has below the lowest energy that is counted, as in the 2s bands of N, O and F, is left out, so its count can be short.", "In our tests against measurement (in arXiv:1505.05245 and arXiv:2007.11150), r²SCAN put the d states of Zn and Cd 1.6 to 3.2 eV too high.", "Energies are from the valence-band top, and states are counted down to −12 eV, or −17 for Zn 3d and Sb 5s. A shell may have gaps between its marks, so its centre is a mean and needn't be a level. Weight in a distant band can pull a mark far out, and the centre too.", "The shares of the highest filled and the lowest empty state are means over any states that are degenerate with them. Those within 0.3 eV can differ, since a flatter band nearby can outweigh that state.", "The rest of the states lies in shells that aren't named, such as most elements' outer s, or in no orbital, as between the atoms. Most metals' empty p shells aren't projected on, so their neighbours' counts and shares take in part of that weight.", "The d shell of Ce is wide enough to take in part of the neighbours' states, so its weight in the filled states can be too high.", "These states are calculated without spin–orbit coupling, which would split Ce 4f and Sb 5p, and could mix or swap the make-up of the band edges.", "The remaining notes are on the crystal's structure and ground state.", "With spin–orbit coupling a gap in r²SCAN is usually too narrow, so it needn't be nearer the real one than the gap without."], "caution": "The crystal's structure or ground state is in some doubt; see the notes after the results.", "structure": {"origin_choice": 2, "cell": {"a": 4.111, "c": 9.586}, "sites": [["Ce", "2c", 0.25, 0.25, 0.3901], ["Zn", "2a", 0.75, 0.25, 0], ["Sb", "2c", 0.25, 0.25, 0.8161], ["N", "2b", 0.75, 0.25, 0.5]], "relaxed_in": "r²SCAN", "starting_structure": "a calculated one, made by putting other elements into a structure from the Materials Project or the Crystallography Open Database and relaxing it with the learned potential PET-OMat"}, "values": {"filled_shells": {"Ce 5d": {"electrons_per_atom": 1.7, "centre_eV": -3.47, "lower_mark_eV": -6.1, "upper_mark_eV": -2.2}, "Ce 4f": {"electrons_per_atom": 1.0, "centre_eV": -1.99, "lower_mark_eV": -3.4, "upper_mark_eV": -0.6}, "Zn 3d": {"electrons_per_atom": 10.0, "centre_eV": -7.92, "lower_mark_eV": -8.2, "upper_mark_eV": -7.6}, "Sb 5s": {"electrons_per_atom": 1.7, "centre_eV": -9.61, "lower_mark_eV": -11.0, "upper_mark_eV": -5.0}, "Sb 5p": {"electrons_per_atom": 4.2, "centre_eV": -2.87, "lower_mark_eV": -5.7, "upper_mark_eV": -1.0}, "N 2p": {"electrons_per_atom": 3.7, "centre_eV": -2.99, "lower_mark_eV": -3.9, "upper_mark_eV": -1.8}}, "shares_within_0.3_eV_of_the_valence_band_top_percent": {"Sb 5p": 51, "Ce 4f": 39, "Ce 5d": 4, "N 2p": 2, "Zn 3d": 2, "the rest": 2}, "shares_within_0.3_eV_of_the_conduction_band_bottom_percent": {"Ce 4f": 96, "Ce 5d": 2, "Sb 5p": 1, "the rest": 1}, "shares_of_the_highest_filled_state_percent": {"Ce 4f": 52, "Sb 5p": 40, "Ce 5d": 4, "N 2p": 2, "Zn 3d": 1, "the rest": 1}, "shares_of_the_lowest_empty_state_percent": {"Ce 4f": 92, "Ce 5d": 3, "the rest": 5}}, "ground_state": {"method": "r²SCAN", "program": "our DFT code", "energy_above_hull_meV_per_atom": 0, "magnetic_order": "none"}, "notes_on_the_results": {"notes": ["The remaining notes are on the crystal's structure and ground state.", "In r²SCAN, a gap as narrow as this crystal's is often half the real one, or less.", "Spin–orbit coupling takes the ground state's density of states at the Fermi level from 0.00 to 0.55 per eV per atom."]}, "run_times": {"this_property": ["Our DFT code, r²SCAN single point with density of states (8 atoms, 147 k-points, 1,176-point k-mesh for the density of states): 14 s on 16 vCPUs (Intel Xeon)."]}}